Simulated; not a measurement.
{"formula": "LaRhTeO6", "space_group": "P-31c", "property": "phonon spectrum", "method": {"name": "harmonic phonons by finite displacements in r²SCAN", "program": "The DFT code for the forces and phonopy 4.13 for the interpolation, with our own scripts for the force constants and sums", "known_error": "In our tests of r²SCAN on insulators without moments, the highest optical frequency at Γ, without any longitudinal shift, was typically 1.3% from the measured one (91 crystals) and the entropy at 298 K 1.2% (62), with nine in ten within about 6 and 4%, but one soft polar mode was 30% too low."}, "notes": ["The force constants are from frozen waves at 4 distinct wavevectors, on a superlattice that is at least 10 Å across.", "The LO–TO splitting is from Born charges and ε∞ found by perturbation theory with r²SCAN.", "The sums over the modes are given whether or not the crystal survives to each temperature, and leave out anharmonicity and thermal expansion.", "An instability between the calculated wavevectors could be missed, as could a weak one to a uniform strain.", "The Debye temperature is that of a Debye spectrum with the same mean frequency, and can lie far from the usual one, which rests on the sound waves.", "The dispersion's lines are in the reciprocal axes of the conventional cell, and run from Γ up to the wave that doubles the primitive cell. A point with * is interpolated, which is least sure for the lowest branches, and can make a real mode imaginary. At ζ = 0 the longitudinal modes have their shift for that direction.", "The values leave out spin–orbit coupling.", "The remaining notes are on the crystal's structure and ground state.", "In our tests on compounds of Rh, Ir, Pd, Pt or Au with oxygen or a halogen, the gap in r²SCAN was typically 30 to 50% narrower than HSE06's, which may itself be too wide."], "structure": {"cell": {"a": 5.238, "c": 10.396}, "sites": [["La", "2b", 0, 0, 0], ["Rh", "2c", "1/3", "2/3", 0.25], ["Te", "2d", "2/3", "1/3", 0.25], ["O", "12i", 0.0135, 0.3723, 0.6457]], "relaxed_in": "r²SCAN", "starting_structure": "a calculated one from the Alexandria database"}, "values": {"has_imaginary_modes": false, "highest_frequency_cm-1": 701, "optical_frequencies_at_gamma_cm-1": [80, 80, 96, 96, 119, 122, 122, 130, 186, 202, 204, 208, 208, 232, 232, 256, 280, 317, 317, 319, 319, 322, 323, 323, 335, 335, 343, 467, 467, 474, 474, 528, 529, 538, 538, 542, 542, 544, 547, 558, 558, 576, 576, 576, 635, 635, 647, 647, 685, 689, 700], "frequencies_at_zone_boundary_cm-1": {"M": [42, 68, 72, 90, 102, 110, 116, 124, 125, 130, 130, 152, 184, 193, 226, 230, 237, 244, 245, 256, 277, 282, 288, 298, 299, 307, 345, 347, 363, 370, 468, 477, 493, 495, 497, 497, 537, 542, 545, 550, 572, 574, 580, 583, 584, 584, 607, 617, 639, 642, 649, 653, 689, 689], "A": [48, 48, 48, 48, 79, 79, 114, 114, 114, 114, 183, 183, 206, 206, 220, 220, 220, 220, 275, 275, 317, 317, 317, 317, 330, 330, 330, 330, 335, 335, 470, 470, 470, 470, 530, 530, 540, 540, 540, 540, 546, 546, 566, 566, 566, 566, 642, 642, 642, 642, 687, 687, 699, 699], "L": [70, 70, 87, 87, 90, 90, 116, 116, 128, 128, 146, 146, 188, 188, 226, 226, 240, 240, 253, 253, 280, 280, 290, 290, 306, 306, 346, 346, 366, 366, 472, 472, 495, 495, 496, 496, 540, 540, 548, 548, 575, 575, 581, 581, 586, 586, 604, 604, 645, 645, 651, 651, 689, 689]}, "dispersion_cm-1": {"(ζ, 0, 0)": {"ζ = 0": [0, 0, 0, 80, 80, 96, 97, 119, 122, 130, 150, 186, 202, 204, 208, 210, 232, 232, 256, 280, 317, 319, 319, 322, 322, 323, 330, 335, 335, 343, 467, 474, 474, 528, 529, 530, 538, 540, 542, 542, 544, 547, 558, 576, 576, 576, 596, 635, 647, 647, 674, 685, 689, 700], "ζ = 1/4*": [39, 60, 70, 92, 96, 106, 111, 117, 121, 130, 145, 172, 174, 180, 214, 223, 230, 235, 264, 281, 286, 295, 306, 310, 311, 316, 337, 343, 353, 359, 471, 472, 487, 503, 505, 507, 536, 543, 548, 553, 562, 566, 570, 575, 578, 583, 605, 619, 644, 648, 660, 669, 691, 692], "ζ = 1/2": [42, 68, 72, 90, 102, 110, 116, 124, 125, 130, 130, 152, 184, 193, 226, 230, 237, 244, 245, 256, 277, 282, 288, 298, 299, 307, 345, 347, 363, 370, 468, 477, 493, 495, 497, 497, 537, 542, 545, 550, 572, 574, 580, 583, 584, 584, 607, 617, 639, 642, 649, 653, 689, 689]}, "(ζ, ζ, 0)": {"ζ = 0": [0, 0, 0, 80, 80, 96, 97, 119, 122, 130, 150, 186, 202, 204, 208, 210, 232, 232, 256, 280, 317, 319, 319, 322, 322, 323, 330, 335, 335, 343, 467, 474, 474, 528, 529, 530, 538, 540, 542, 542, 544, 547, 558, 576, 576, 576, 596, 635, 647, 647, 674, 685, 689, 700], "ζ = 1/3*": [87, 87, 94, 94, 107, 109, 109, 120, 120, 126, 135, 147, 200, 200, 203, 204, 223, 223, 255, 255, 284, 293, 296, 296, 322, 322, 334, 334, 362, 367, 471, 476, 484, 484, 498, 498, 537, 540, 542, 542, 583, 583, 585, 585, 585, 590, 590, 611, 646, 646, 648, 648, 683, 692], "ζ = 1/2": [42, 68, 72, 90, 102, 110, 116, 124, 125, 130, 130, 152, 184, 193, 226, 230, 237, 244, 245, 256, 277, 282, 288, 298, 299, 307, 345, 347, 363, 370, 468, 477, 493, 495, 497, 497, 537, 542, 545, 550, 572, 574, 580, 583, 584, 584, 607, 617, 639, 642, 649, 653, 689, 689]}, "(0, 0, ζ)": {"ζ = 0": [0, 0, 0, 80, 80, 96, 96, 119, 122, 122, 172, 186, 204, 208, 208, 209, 232, 232, 276, 280, 317, 317, 319, 319, 322, 323, 323, 335, 335, 343, 467, 467, 474, 474, 529, 531, 538, 538, 542, 542, 544, 547, 558, 558, 576, 576, 635, 635, 647, 647, 685, 689, 698, 700], "ζ = 1/4*": [25, 25, 42, 68, 68, 104, 104, 108, 120, 120, 176, 186, 205, 208, 212, 212, 228, 228, 275, 277, 316, 316, 318, 318, 326, 326, 327, 333, 333, 341, 468, 468, 473, 473, 529, 530, 539, 539, 541, 541, 545, 546, 560, 560, 573, 573, 637, 637, 646, 646, 686, 688, 698, 699], "ζ = 1/2": [48, 48, 48, 48, 79, 79, 114, 114, 114, 114, 183, 183, 206, 206, 220, 220, 220, 220, 275, 275, 317, 317, 317, 317, 330, 330, 330, 330, 335, 335, 470, 470, 470, 470, 530, 530, 540, 540, 540, 540, 546, 546, 566, 566, 566, 566, 642, 642, 642, 642, 687, 687, 699, 699]}}, "density_of_states": {"bin_width_cm-1": 40, "percent_of_modes": [0, 5, 10, 7, 4, 7, 5, 9, 6, 2, 0, 4, 7, 8, 11, 3, 7, 4]}, "mean_frequency_cm-1": 371, "mean_frequency_by_element_cm-1": {"La": 120, "Rh": 259, "Te": 252, "O": 452}, "debye_temperature_of_the_mean_frequency_K": 712, "widest_gap_cm-1": 97, "branch_groups": [{"branches": 30, "range_cm-1": [0, 370], "kinetic_energy_percent": {"O": 46, "La": 20, "Te": 17, "Rh": 16}}, {"branches": 24, "range_cm-1": [467, 701], "kinetic_energy_percent": {"O": 92}}], "zero_point_energy_meV_per_atom": 69.1, "vibrational_free_energy_meV_per_atom": {"50 K": 69, "100 K": 67, "200 K": 58, "298 K": 42, "600 K": -43, "1000 K": -210}, "vibrational_entropy_J_per_K_mol_atoms": {"50 K": 1.5, "100 K": 5.0, "200 K": 12.5, "298 K": 19.1, "600 K": 33.9, "1000 K": 46.0}, "isochoric_heat_capacity_J_per_K_mol_atoms": {"50 K": 3.1, "100 K": 7.5, "200 K": 14.5, "298 K": 18.6, "600 K": 23.0, "1000 K": 24.2}, "isochoric_specific_heat_at_298_K_J_per_g_K": 0.361, "mean_on_site_force_constant_N_per_m": {"La": 147, "Rh": 538, "Te": 676, "O": 220}, "rms_displacement_along_one_axis_at_298_K_Å": {"La": 0.076, "Rh": 0.061, "Te": 0.061, "O": 0.086}, "rms_displacement_along_one_axis_at_0_K_Å": {"La": 0.034, "Rh": 0.031, "Te": 0.029, "O": 0.056}, "rms_displacement_by_axis_at_298_K_Å": {"La": {"c": 0.066, "perpendicular to c": 0.081}, "Rh": {"c": 0.07, "perpendicular to c": 0.057}, "Te": {"c": 0.068, "perpendicular to c": 0.057}, "O": {"c": 0.091, "perpendicular to c": 0.084}}}, "ground_state": {"method": "r²SCAN", "program": "dft", "energy_above_hull_meV_per_atom": 0, "magnetic_order": "none"}, "notes_on_the_results": {"notes": ["The optical frequencies at Γ are without the shift of the longitudinal modes, which takes none above the highest.", "The zone's boundary is listed only where a wave doubles the cell. The softest mode there has 48% of its kinetic energy on La, 23% on Te, 17% on O and 12% on Rh, and moves the atoms mostly perpendicular to c. La moves furthest."]}, "run_times": {"this_property": ["r²SCAN single point (18 atoms, 96 k-points): 17 s on 4 vCPUs (AMD EPYC).", "r²SCAN single point, 47 runs: from 15 s (18 atoms, 96 k-points) to 40 s (36 atoms, 48 k-points) on 16 vCPUs (AMD EPYC), summing to 23 min.", "r²SCAN DFPT permittivity and Born charges with their ground state (18 atoms, 75 k-points, further k-points of its own for the field's response): 13 s on 16 vCPUs (AMD EPYC).", "phonopy, phonon spectrum and thermal properties from given force constants (18 atoms): 5 s on 4 vCPUs (AMD EPYC).", "phonopy, phonon density of states from given force constants (18 atoms): 3 s on 4 vCPUs (AMD EPYC).", "phonopy, phonon dispersion from given force constants (18 atoms): 2 s on 4 vCPUs (AMD EPYC).", "Together these used 6.2 vCPU-hours."]}}